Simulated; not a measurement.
{"formula": "Zr2InC", "space_group": "P6_3/mmc", "property": "relaxed structure and ground state", "method": {"name": "revPBE", "program": "dft", "in_general": "The crystal is relaxed with density functional theory in a plane-wave PAW code, using revPBE, a GGA functional, with spin. DFT starts from a learned potential's guess (PET-MAD or PET-OMat) where that lies near the starting structure, and from the starting structure too where the guess goes far. A few collinear magnetic orders are tried wherever a moment survives, and the relaxation keeps the starting symmetry unless such an order lowers it. All this is at 0 K, for perfectly ordered crystals, without zero-point energy, spin–orbit coupling, a Hubbard U or long-range dispersion forces."}, "structure": {"cell": {"a": 3.381, "c": 15.193}, "sites": [["Zr", "4f", "1/3", "2/3", 0.5815], ["In", "2c", "1/3", "2/3", 0.25], ["C", "2a", 0, 0, 0]], "relaxed_in": "revPBE", "starting_structure": "a calculated one from the Materials Project", "before_relaxation": {"space_group": "P6_3/mmc", "cell": {"a": 3.363, "c": 15.034}, "sites": [["Zr", "4f", "1/3", "2/3", 0.5823], ["In", "2c", "1/3", "2/3", 0.25], ["C", "2a", 0, 0, 0]]}}, "values": {"volume_Å3_per_atom": 18.8, "density_g_per_cm3": 6.83, "formation_energy_eV_per_atom": -0.704, "band_gap_eV": 0.0, "magnetic_order": "none"}, "notes_on_the_results": {"notes": ["Relaxed Zr₂InC: space group P6_3/mmc, 8 atoms in the primitive cell, 18.80 Å³ per atom, 6.83 g/cm³", "Neighbours: Zr has 3 C at 2.31 Å, 9 Zr (3 at 3.15 and 6 at 3.38 Å) and 3 In at 3.22 Å. In has 6 Zr at 3.22 Å and 6 In at 3.38 Å [anticuboctahedron]. C has 6 Zr at 2.31 Å [CZr₆ octahedron, angles 86 to 94°].", "Formation energy: −0.704 eV per atom, from hcp Zr (space group P6_3/mmc), tetragonal In (space group I4/mmm) and graphite (space group P6_3/mmc).", "Magnetism: no moments. No lower state came from starting with parallel spins.", "Band gap (revPBE): none, so it is a metal. Its electrons could fill whole bands, but these overlap the next by at least 1.75 eV. The density of states at the Fermi level, averaged over about 0.1 eV, is 0.28 per eV per atom."]}, "run_times": {"this_calculation": ["revPBE single point, 5 runs (8 atoms): from 7 s (98 k-points, spin-polarised) to 15 s (363 k-points, spin-polarised, light settings) on 4 vCPUs, summing to 54 s.", "revPBE relaxation (8 atoms, 363 k-points, 5 steps): 9 s on 4 vCPUs (AMD EPYC).", "revPBE single point with band energies (8 atoms, 432 k-points, bands at 144 k-points): 35 s on 4 vCPUs (Intel Xeon).", "Together these used 6.5 vCPU-minutes."]}}